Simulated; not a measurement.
{"formula": "Bi2CuMnS5", "space_group": "Cmc2_1", "property": "Bader charges", "method": {"name": "r²SCAN, with Bader's analysis of the density", "program": "our DFT code", "known_error": "In our tests on over 100 crystals, our DFT code's and VASP's mean charges of an element differed by 0.01 e in the median, and by about 0.3 e at most, in perchlorates, where our DFT code's match a calculation with all the electrons."}, "notes": ["Sites are numbered by element in the order of the structure's list, and are given only where an element's atoms differ by 0.05 e or more.", "A Bader charge is not an oxidation state: in a salt it's usually smaller, and in an alloy it also counts how the atoms share the space.", "Our own script averages the atoms' charges, and gives any maximum of the density on a bond between two like atoms of a non-metal or metalloid to those atoms.", "Electrons between the atoms, as in an electride, count as an atom's unless the density has a maximum there.", "The values leave out spin–orbit coupling.", "The remaining notes are on the crystal's structure and ground state.", "Without a U, r²SCAN can turn an insulating sulfide or selenide with moments into a metal, as r²SCAN did GaV₄S₈ in our tests, though most such metals had no gap in HSE06 either.", "r²SCAN can give a metal moments that are too large, or that the real one lacks, and can choose the wrong order."], "structure": {"cell": {"a": 3.853, "b": 17.831, "c": 11.555}, "sites": [["Bi", "4a", 0, 0.0996, 0], ["Bi", "4a", 0, 0.1484, 0.4037], ["Cu", "4a", 0, 0.4256, 0.173], ["Mn", "4a", 0, 0.2007, 0.7315], ["S", "4a", 0, 0.0686, 0.7739], ["S", "4a", 0, 0.2921, 0.3791], ["S", "4a", 0, 0.3073, 0.0865], ["S", "4a", 0, 0.339, 0.738], ["S", "4a", 0, 0.4975, 0.0107]], "relaxed_in": "r²SCAN", "starting_structure": "a calculated one from the Alexandria database"}, "values": {"mean_charges_e": {"Bi": 1.33, "Cu": 0.58, "Mn": 1.32, "S": -0.91}, "charges_of_unlike_sites_e": {"S1": -0.84, "S2": -0.94, "S3": -0.99, "S4": -0.92, "S5": -0.88}, "mean_basin_volumes_Å3": {"Bi": 23.6, "Cu": 13.0, "Mn": 10.6, "S": 25.5}}, "ground_state": {"method": "r²SCAN", "program": "our DFT code", "energy_above_hull_meV_per_atom": 60, "magnetic_order": "ferromagnetic"}, "run_times": {"this_property": ["Our DFT code, r²SCAN single point with Bader charges (18 atoms, 240 k-points, spin-polarised): 2.2 min on 16 vCPUs (AMD EPYC)."]}}